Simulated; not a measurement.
{"formula": "LuNiO3", "space_group": "Imma", "property": "magnetic moments under pressure", "method": {"name": "r²SCAN+U (U = 2.4 eV on Ni), from cells of slightly less and more volume with the shape and atoms relaxed, at 0 K", "program": "dft", "known_error": "In our tests of r²SCAN on three strongly magnetic metals, the net moment's fall with pressure was within 12% of the measured one in two of them, but three times too small in YFe₂, and in 29 crystals whose d ln m/d ln V was 1 or more, another meta-GGA found no magnetic order in half, and typically differed by a factor of two in the rest."}, "notes": ["The remaining notes are on the crystal's structure and ground state.", "r²SCAN+U can choose the wrong magnetic order, or give one to a crystal that really has none.", "With a U, an order of the d orbitals can distort a crystal far more than it really does."], "caution": "Some of these results are doubtful; see the notes after them.", "structure": {"cell": {"a": 5.184, "b": 7.624, "c": 5.252}, "sites": [["Lu", "4e", 0, 0.25, 0.4761], ["Ni", "4a", 0, 0, 0], ["O", "4e", 0, 0.25, 0.89], ["O", "8g", 0.25, 0.0655, 0.25]], "relaxed_in": "r²SCAN+U (U = 2.4 eV on Ni)", "starting_structure": "a calculated one from the Open Quantum Materials Database"}, "values": {"log_moment_slope_with_log_volume": 1.31, "hydrostatic_bulk_modulus_GPa": 176}, "ground_state": {"method": "r²SCAN+U", "program": "dft", "energy_above_hull_meV_per_atom": 73, "magnetic_order": "ferromagnetic"}, "notes_on_the_results": {"notes": ["With 2% less and more volume (steps of 0.02 in ln V), and the shape and atoms relaxed, in the same magnetic order, the pressure changes by +3.70 and −3.34 GPa, which is a bulk modulus of 176 GPa. Each 1% of volume changes a by 0.36%, b by 0.51% and c by 0.13%.", "The integral of the spin density's size, which is 0.30 μB per atom, changes by −2.54% when squeezed and by +2.70% when stretched, so d ln m/d ln V is 1.31. The net moment doesn't change.", "Its elastic constants didn't settle whether the structure is mechanically stable, and these results are for it with its symmetry kept.", "The remaining notes are on the crystal's structure and ground state.", "The crystal's relaxation began in space group R-3c with 10 atoms in the primitive cell, and didn't keep that symmetry.", "The crystal lies 73 meV per atom above another structure of this formula, a measured one (COD 1525572) in space group P2_1/c.", "The crystal comes out as a metal with its U, which suits insulators: a U favours moments, and an order of charges or orbitals that would open a gap can be missed."]}, "run_times": {"this_property": ["r²SCAN+U relaxation in a fixed cell, 9 runs (40 atoms, 240 k-points, spin-polarised): from 2.0 min (1 step) to 4.4 min (4 steps) on 16 vCPUs (AMD EPYC), summing to 32 min."]}}